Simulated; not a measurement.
{"formula": "Rb2PaCl4F2", "space_group": "C2/m", "property": "band gap", "method": {"name": "HSE06, without phonons or spin–orbit coupling", "program": "dft", "known_error": "We have no test on such magnets, and in our tests on four magnetic dioxides of actinides HSE06 missed the measured gap by 0.3 eV on average."}, "notes": ["Spin–orbit coupling, which is left out, splits a partly filled f shell, and may change this gap markedly.", "Coordinates of k are in the reciprocal axes of the conventional cell.", "The remaining notes are on the crystal's structure and ground state.", "Few compounds of Pa have been made, so a missing competing phase is likelier than usual.", "A partly filled 5f shell has several states in r²SCAN, and a calculation can end in one that is up to 0.1 eV per atom above the lowest, with another gap and another ranking of the magnetic orders.", "r²SCAN puts the filled 5f levels of protactinium too high and the empty ones too low, so the real gap may be much wider than r²SCAN's, as it was by 1.5 to 2 eV in our tests of three dioxides.", "r²SCAN+rVV10 can choose the wrong magnetic order, or give one to a crystal that really has none."], "caution": "The crystal's structure or ground state is in some doubt; see the notes after the results.", "values": {"band_gap_eV": 3.35, "gap_type": "direct", "valence_top_at": "zone-boundary point k = (0.5, 0.5, 0)", "conduction_bottom_at": "zone-boundary point k = (0.5, 0.5, 0)", "least_direct_gap_eV": 3.35, "band_gap_with_spin_orbit_eV": null, "sizes_of_the_largest_moments_within_atomic_spheres_μB": {"Pa": 0.76}}, "structure": {"cell": {"a": 11.507, "b": 7.558, "c": 5.594, "beta": 100.09}, "sites": [["Rb", "4i", 0.3358, 0, 0.683], ["Pa", "2a", 0, 0, 0], ["Cl", "8j", 0.1065, 0.2595, 0.789], ["F", "4i", 0.1441, 0, 0.2916]], "relaxed_in": "r²SCAN+rVV10", "starting_structure": "a calculated one from the Alexandria database"}, "ground_state": {"method": "r²SCAN+rVV10", "program": "dft", "energy_above_hull_meV_per_atom": 18, "band_gap_eV": 1.25, "band_gap_with_spin_orbit_eV": 1.02, "magnetic_order": "ferromagnetic", "kind_of_order_is_decided_in_this_method": false}, "notes_on_the_results": {"notes": ["Both edges belong to the majority spin.", "HSE06 with spin–orbit coupling isn't set up here for magnets. The change that the coupling makes in r²SCAN+rVV10 would leave a gap of 3.12 eV, but what it does to this partly filled shell there needn't hold in HSE06.", "The remaining notes are on the crystal's structure and ground state.", "The ground state's moments on protactinium are the spins alone, without the orbital moments that spin–orbit coupling brings. The real moments on protactinium, and their order, may be quite different, or they may vanish.", "The magnetic order is undecided, since the lowest states are too close to rank with confidence.", "The gap depends on the order: in r²SCAN+rVV10 and on the same k-points, another state, with opposed spins and no net moment, has a gap that is 0.06 eV wider."]}, "run_times": {"this_property": ["HSE06 single point with band energies, 2 runs (9 atoms, 36 k-points, bands at 7 k-points, spin-polarised): 3.0 to 3.1 min each on 16 vCPUs (Intel Xeon).", "PBEsol+U single point, 2 runs (9 atoms, 12 k-points, spin-polarised): 12 to 18 s each on 4 vCPUs (Intel Xeon).", "PBEsol+U search for the lowest filling of the orbitals (9 atoms, 12 k-points, spin-polarised, light settings): 57 s on 4 vCPUs (Intel Xeon).", "Together these used 1.7 vCPU-hours."]}}